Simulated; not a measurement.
{"formula": "CsAlSiO4", "space_group": "Pna2_1", "property": "refractive index and optical absorption", "method": {"name": "r²SCAN by independent particles, moved to HSE06's gap, without excitons, local fields, phonons or spin–orbit coupling", "program": "dft", "known_error": "In our tests on 54 crystals with direct gaps over 1.2 eV, it missed the refractive index measured below the gap by 3% on average, while Abbe numbers were about a quarter too high, and absorption near the edge was often only half the measured."}, "notes": ["The onsets share the error of HSE06's gap. In our tests on 19 crystals other than halides to which it gave over 6 eV, HSE06 missed the measured gap, mostly an edge of absorption, by 0.65 eV on average, and was usually too narrow.", "The remaining notes are on the crystal's structure and ground state.", "The gap in r²SCAN is typically 20 to 30% too narrow, by our tests."], "values": {"refractive_index_at_long_wavelengths": 1.58, "electronic_permittivity": 2.48, "refractive_index_at_589_nm": 1.59, "refractive_index_at_589_nm_by_polarisation": {"along a": 1.59, "along b": 1.59, "along c": 1.58}, "birefringence_at_long_wavelengths": 0.007, "birefringence_at_589_nm": 0.007, "abbe_number": 71, "onset_of_direct_absorption_at_1_per_μm_eV": 7.8, "onset_above_band_gap_eV": 1.41, "onset_of_direct_absorption_at_10_per_μm_eV": 8.21, "direct_absorption_at_589_nm_per_μm": 0, "efficiency_of_an_ideal_solar_cell_0.5_μm_thick_by_direct_absorption_percent": 0.0}, "measured": ["Measured on CsAlSiO4 (phase not stated): refractive index 1.574 (at 589 nm).", "Measured on CsAlSiO4 (phase not stated): refractive index 1.574 (at 589 nm, optically isotropic)."], "structure": {"cell": {"a": 8.936, "b": 9.446, "c": 5.436}, "sites": [["Cs", "4a", -0.0007, 0.2017, 0], ["Al", "4a", 0.1834, 0.4158, 0.4912], ["Si", "4a", 0.1899, 0.5846, 0.991], ["O", "4a", 0.0098, 0.5883, 0.9908], ["O", "4a", 0.2476, 0.2438, 0.4552], ["O", "4a", 0.2517, 0.487, 0.766], ["O", "4a", 0.2519, 0.5192, 0.2484]], "relaxed_in": "r²SCAN", "starting_structure": "a calculated one from the Materials Project"}, "ground_state": {"method": "r²SCAN", "program": "dft", "energy_above_hull_meV_per_atom": 0, "magnetic_order": "none"}, "notes_on_the_results": {"notes": ["Every transition is moved up by 1.02 eV, which makes the least direct gap 6.40 eV, as in HSE06. That is also its band gap.", "The transition across r²SCAN's least direct gap, at Γ, is forbidden or nearly so: its Kane energy 2|p|²/m is under 0.01 eV. The first transition at that point whose mean Kane energy is 1 eV or more lies 1.41 eV higher.", "Direct absorption that is under 1 per μm, but can still matter in a thick piece, begins at the least direct gap of 6.40 eV.", "Some polarisation reaches 1 per μm at 7.46 eV, and at 7.87 eV all of them do, a spread of 0.41 eV. By axis, it is first reached at 7.86 eV along a, 7.87 eV along b and 7.46 eV along c.", "Up to 13 eV, the mean ε₂, smoothed, has a peak of 2.6 at 10.0 eV."]}, "run_times": {"this_property": ["HSE06 single point with band energies (28 atoms, 18 k-points, bands at 7 k-points): 75 s on 16 vCPUs (AMD EPYC).", "r²SCAN single point with independent-particle optics, 2 runs (28 atoms, 54 k-points): 47 s (1 k-point for the optics, 57 empty bands) and 15 min (94 empty bands) on 4 vCPUs (AMD EPYC).", "Together these used 85 vCPU-minutes."]}}